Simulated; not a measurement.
{"molecule": "AsMe2Ph", "what": "The cross section and rate for the ionisation of dimethyl(phenyl)arsine by electrons, with its polarisability, in the gas", "formula": "C8H11As", "ligands": {"Me": "methyl", "Ph": "phenyl"}, "about": "Each species is calculated as one molecule in vacuum, in its lowest form found. Molecules are chosen to fill series, and some have never been made.", "series": ["The ions of MMe2Ph, in the gas", "The ions of AsPhX2, in the gas", "The ions of AsMe2X, in the gas"], "method": {"structure": "The lowest form found of the neutral, a singlet, from starts that the learned potential OrbMol-v2 proposed. It was relaxed in ωB97X-D3(BJ), in PySCF.", "cross_section": "The binary-encounter-Bethe (BEB) model of Kim and Rudd (Phys. Rev. A 50, 3954), a formula with no fitted constant, on the binding and kinetic energies of Hartree–Fock orbitals from PySCF 2.15.1. Those are in def2-TZVP. The level with the largest share (86%) of the orbital that ωB97X-D3(BJ)'s ion lacks is moved to ωB97M-V's vertical ionisation energy, as is any that lies above that, and the others keep Hartree–Fock's energies, which are often too deep. The rates depend strongly on those levels, so they're rougher than the peak. It's the total over all the ions that a collision gives, but leaves out excitation followed by autoionisation. Orbitals of like energies are listed together. Atoms beyond Ne have that basis uncontracted, and SBKJC core potentials, after Huo and Kim (Chem. Phys. Lett. 319, 576). Ionisation from those cores is left out.", "on_G₀W₀'s_levels": "The same sum, on ωB97X-D3(BJ)'s orbitals in that basis, with their binding energies from PySCF's G₀W₀ (density-fitted, by analytic continuation), and with no level moved. Each estimates a band of the photoelectron spectrum, without spin–orbit coupling, though beyond about 20 eV a real band often breaks up into satellites. Levels that DFT puts deeper than 40 eV only keep DFT's energies, and are marked so. A level's make-up is Löwdin's, in the free atoms' orbitals.", "dipole_and_polarisability": "ωB97M-V without its VV10 term, in PySCF, with all electrons in x2c-TZVPPall and diffuse functions. The polarisability is the electronic part alone, from the dipole in small static fields."}, "checks_against_measurements": ["On 13 measured peak cross sections of main-group molecules (etchants, CO2 and halides of Si, Ga, Ge and Sn), BEB on Hartree–Fock's levels is off by a mean of 1.54 Å² (20.6%), and it misses the limits that were set beforehand (20% in values, 50% in their differences, and 85% of those with the right sign). Its mean signed error is -9.8%, and its largest is 3.71 Å². Its differences between related molecules are 38% off, and 10 of the 11 that are clearly not zero have the right sign. On those 13, BEB on G₀W₀'s levels is off by 22.7%, and misses the limits too. On 7 more (alcohols, oxides of nitrogen and C2H2), which are too few to judge, the two are off by 12.5% and 20.6%, or 16.1% and 19.5% with a rough value for SiMe4.", "The rates, and the cross sections away from the peak, aren't checked.", "On 240 measured photoelectron bands up to 20 eV, of 50 small closed-shell molecules with no metal (matched in order), G₀W₀ is off by a mean of 0.24 eV (1.6%) and at most 1.0 eV, which passes the limit of 3% that was set beforehand. On 58 measured first bands of closed shells, many with heavy atoms, G₀W₀ is off by a mean of 0.15 eV (1.3%) and at most 0.5 eV, which passes the limit of 3% that was set beforehand. Radicals' aren't checked.", "On 16 measured polarisabilities (of hydrides, halides, three metallocenes and OsO4), ωB97M-V is off by a mean of 0.31 Å³ (3.6%), which passes the limit of 6% that was set beforehand, as do its trends. It had no case like this one, so this counts as unchecked."], "vertical_ionisation_energy_eV": {"ωB97M-V": 8.56, "PBE0-D3(BJ)": 8.46, "r²SCAN-D4": 8.38, "B2GP-PLYP-D3(BJ)": 8.53, "CCSD(T)": 8.63}, "Hartree–Fock_orbitals_[binding_eV,kinetic_eV,electrons]": [[9.1, 20.8, 2, "moved to the ionisation energy"], [9.1, 27.8, 4], [11.7, 33.3, 2], [11.9, 26.2, 2], [13.4, 37.2, 2], [13.7, 24.1, 2], [14.5, 33.5, 2], [15.0, 25.8, 4], [15.6, 26.4, 4], [16.0, 30.2, 2], [16.9, 32.9, 2], [17.0, 38.5, 2], [18.6, 26.6, 2], [20.0, 23.9, 2], [22.4, 37.6, 4], [25.2, 33.3, 2], [26.5, 32.0, 2], [27.6, 42.1, 2], [27.8, 36.7, 2], [31.3, 38.8, 2], [305.7, 435.9, 16]], "BEB_cross_section_Å²": {"10 eV": 0.67, "12 eV": 1.91, "15 eV": 4.21, "20 eV": 8.98, "30 eV": 15.9, "50 eV": 21.5, "70 eV": 22.4, "100 eV": 21.5, "200 eV": 16.8, "500 eV": 9.69, "1000 eV": 5.84}, "its_peak": {"eV": 70, "Å²": 22.4}, "BEB_rate_coefficient_for_Maxwellian_electrons_m³_per_s": {"kT = 2 eV": {"value": 9.5e-16, "with_the_methods'_highest_and_lowest_ionisation_energies": [9.3e-16, 1e-15]}, "kT = 3 eV": {"value": 6.3e-15, "with_the_methods'_highest_and_lowest_ionisation_energies": [6.2e-15, 6.5e-15]}, "kT = 5 eV": {"value": 3.5e-14, "with_the_methods'_highest_and_lowest_ionisation_energies": [3.5e-14, 3.6e-14]}, "kT = 10 eV": {"value": 1.7e-13, "with_the_methods'_highest_and_lowest_ionisation_energies": [1.7e-13, 1.7e-13]}}, "on_G₀W₀'s_levels": {"G₀W₀_levels_[binding_eV,kinetic_eV,electrons,make-up]": [[8.8, 21.2, 2, "62% As 4p"], [9.1, 30.4, 4, "97% C 2p"], [10.8, 34.2, 2, "64% C 2p, 20% As 4p"], [11.2, 26.9, 2, "64% C 2p, 23% As 4p"], [12.2, 37.8, 2, "69% C 2p, 30% H 1s"], [12.7, 26.1, 2, "88% C 2p"], [13.3, 34.3, 2, "67% C 2p, 27% H 1s"], [13.9, 25.9, 4, "62% C 2p, 32% H 1s"], [14.4, 27.9, 4, "64% C 2p, 30% H 1s"], [14.6, 29.6, 2, "66% C 2p, 27% H 1s"], [15.2, 36.0, 4, "70% C 2p"], [16.8, 27.0, 2, "54% C 2p, 25% H 1s"], [17.9, 26.1, 2, "50% C 2p"], [19.6, 37.6, 4, "49% C 2p, 30% C 2s"], [22.1, 34.2, 2, "52% C 2s, 38% H 1s"], [22.8, 35.2, 2, "51% C 2s, 22% H 1s"], [23.5, 42.9, 2, "59% C 2s, 27% C 2p"], [23.7, 33.8, 2, "51% C 2s, 21% C 2p"], [26.3, 39.3, 2, "72% C 2s"], [279.7, 435.4, 16, "99% C 1s", "DFT's"]], "BEB_cross_section_Å²": {"10 eV": 0.577, "12 eV": 1.94, "15 eV": 4.78, "20 eV": 10.4, "30 eV": 18.3, "50 eV": 24.1, "70 eV": 25.0, "100 eV": 23.9, "200 eV": 18.5, "500 eV": 10.6, "1000 eV": 6.38}, "its_peak": {"eV": 68, "Å²": 25.0}, "BEB_rate_coefficient_for_Maxwellian_electrons_m³_per_s": {"kT = 2 eV": 9.8e-16, "kT = 3 eV": 6.8e-15, "kT = 5 eV": 4e-14, "kT = 10 eV": 1.9e-13}, "agreement": "Its first level, at 8.76 eV, is 2% above ωB97M-V's vertical ionisation energy. Its peak is 12% above that on Hartree–Fock's levels, and its rate at kT = 3 eV is 9% above theirs."}, "in_ωB97M-V": {"dipole_moment_D": 0.9, "mean_polarisability_Å³": 19.1}, "atoms_in_ωB97X-D3(BJ)_Å": "As 0.000 0.000 0.000; C -1.028 -1.657 -0.156; H -1.079 -2.012 -1.196; H -2.049 -1.479 0.212; H -0.561 -2.434 0.466; C -0.881 0.976 -1.449; H -1.896 1.252 -1.129; H -0.318 1.896 -1.661; H -0.946 0.374 -2.367; C 1.563 -1.178 -2.221; C 2.740 -1.561 -2.864; C 3.977 -1.332 -2.254; C 4.029 -0.722 -1.000; C 2.846 -0.341 -0.360; C 1.602 -0.564 -0.962; H 0.602 -1.363 -2.712; H 2.695 -2.039 -3.847; H 4.901 -1.632 -2.757; H 4.994 -0.541 -0.518; H 2.889 0.137 0.624", "run_times": ["ωB97X-D3(BJ) relaxations of a neutral species, with its vibrations, and its single points in four functionals and with spin–orbit coupling, and its ions at that structure, its Hartree–Fock orbitals and its dipole in small fields, in PySCF (20 atoms): 787 s on 8 vCPUs (Intel Xeon).", "ωB97X-D3(BJ) single points of a neutral and its cation, with the neutral's Hartree–Fock orbitals and G0W0 levels, in PySCF (20 atoms): 219 s on 8 vCPUs (AMD EPYC)."]}